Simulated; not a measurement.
{"formula": "Mg4Sb2O9", "space_group": "P-3c1", "property": "point defect", "of": {"defect": "Cl on O's site", "site": ["O", "12g", 0.0288, 0.3525, 0.9144]}, "method": {"name": "r²SCAN supercell at one k-point, searched from several starting structures in PBEsol, corrected for its size, and set against HSE06's band edges", "program": "VASP 6.6.1, with our DFT code for the band edges and the permittivity, and pydefect 0.10.1 for the correction"}, "notes": ["Charges from +1 to −1 were calculated, in a supercell of 120 atoms whose images lie 10.3 Å apart. There, at one mean-value k-point, away from Γ, VASP relaxed twelve defect structures with PBEsol, and then, with r²SCAN, the best at each charge that the defect held. A relaxation stops, often at its first step in the second functional, once it is predicted to gain under 4 meV more in the first or 8 meV in the second, and that gain is counted. One that runs out of steps may have up to 50 meV left. The size correction (after Kumagai and Oba) uses a static permittivity of 8.3 to 11.1 by axis. Of two sites it is on the one that is lowest at a charge of +1, by 0.43 eV in PBEsol. Its other charges were started only there, and on another site its levels may differ.", "The remaining notes are on the crystal's structure and ground state.", "The gap in r²SCAN is typically 20 to 30% too narrow, by our tests."], "caution": "Some of these results are doubtful; see the notes after them.", "structure": {"cell": {"a": 5.169, "c": 13.962}, "sites": [["Mg", "4d", "1/3", "2/3", 0.0175], ["Mg", "4d", "1/3", "2/3", 0.3131], ["Sb", "4c", 0, 0, 0.1441], ["O", "6f", 0.2864, 0, 0.25], ["O", "12g", 0.0288, 0.3525, 0.9144]], "relaxed_in": "r²SCAN", "starting_structure": "a calculated one from the Alexandria database"}, "values": {"host_band_gap_eV": 4.82, "stable_charges": [1, 0], "further_charges_may_be_stable": true, "transition_levels": [{"charges": "+1/0", "above_valence_band_eV": null, "below_conduction_band_eV": null}], "formation_energy_with_fermi_level_at_valence_band_top_eV": {"+1": -0.59, "0": null, "-1": 8.37}, "formation_energy_with_fermi_level_in_mid_gap_eV": 1.82, "growth_for_these_energies": {"favours_the_defect": "most", "chemical_potentials_from_elements_at_0_K_eV": {"Cl": -1.36, "O": -2.16}, "in_equilibrium_with": ["solid MgO from the Materials Project", "solid MgCl₂ from the Materials Project", "solid Mg₇Sb₁₀O₁₈Cl₈ (structure by analogy)"]}, "unpaired_electrons": {"+1": 0, "0": 1}}, "ground_state": {"method": "r²SCAN", "program": "our DFT code", "energy_above_hull_meV_per_atom": 0, "magnetic_order": "none"}, "notes_on_the_results": {"notes": ["Aligned by the mean electrostatic potential, HSE06's valence-band top lies 0.87 eV below r²SCAN's, and its conduction-band bottom 0.27 eV above r²SCAN's, whose gap is 3.68 eV with the supercell's settings. These values leave out spin–orbit coupling, which hardly changes the ground state's gap. Unless it is said below, a deep level stays put while those edges move, so its depth changes by that edge's shift.", "It isn't known whether the defect can turn negative.", "At a charge of +1, it has 3 Mg at 2.30 to 2.42 Å, 1 Sb at 2.34 Å and 1 O at 2.79 Å, where O had 1 Sb at 1.93 Å, 3 Mg at 2.06 to 2.15 Å and 1 O at 2.77 Å. At a charge of 0 the defect has the localised electron. 32% of its orbital is on one Sb, with 37% in all on three O and 13% on one Cl nearby. The Sb's 5 bonds to O, of 1.91 to 2.09 Å, lengthen by between 0.06 and 0.20 Å, and its bond to Cl, of 2.34 Å, lengthens by 0.14 Å.", "The following capture's numbers are only for information, and aren't settled, since the energy of one of its two charges isn't. At a charge of 0 the defect can capture a hole from the valence-band top, which frees 3.79 eV. The atoms then move, by 2.6 amu^½ Å in mass-weighted distance, and give 1.36 eV to phonons, so the emission peaks at 2.44 eV. Of that relaxation, 0.29 eV is the correction for the cell's size, mostly for the ions' polarisation beyond it. The motion and its forces are only those within the cell. By the forces that set off that motion, the phonons' mean energy is 61 meV, and so the Huang–Rhys factor is 22. That makes the band 0.68 eV wide at half its height in the cold, and 0.74 eV at 300 K. The two states' parabolas cross 1.1 eV up, which is the classical barrier to capture without light. Any error in HSE06's gap passes into these energies.", "At a charge of 0 the electron is loosely trapped. In our tests such ones came out up to 1.1 eV deeper than in HSE06, so that charge's energy and levels aren't settled.", "These numbers aren't settled, and are only for information. With the Fermi level at the valence-band top, the formation energy came out at 3.20 eV at a charge of 0. A localised carrier's energy is from an orbital of the distorted cell without it, and moves with its band edge from r²SCAN to HSE06. Counted from the valence-band top, the runs put the level (+1/0) at 3.79 eV.", "Cl₂ and O₂ are taken as no richer than at 1000 K and 1 bar, and all else is at 0 K. With the Fermi level less than 0.59 eV above the valence-band top its energy is below zero, so it would form until it had pushed the Fermi level back.", "Only the nearest neighbours are listed, so longer bonds may be left out. HSE06 often makes so wide a gap too narrow, by a few tenths of an eV or, in the widest, by over 2 eV, so levels may lie further from one edge or both than is given, and one just inside the true gap may be missed. The edges' error also passes into the formation energies of charged states, and of those with a shallow or localised carrier."], "on_the_method": {"known_error": "Twenty donors' levels were 0.15 eV from measured ones on average, but the seven deeper than 0.1 eV were 0.4 off and the worst 1.4; formation energies were 0.5 eV off for Schottky and Frenkel pairs, nearly all in halides, and a like calculation of neutral oxygen vacancies was 0.8 eV off."}}, "run_times": {"this_property": ["Our DFT code, HSE06 single point (30 atoms, 36 k-points): 46 s on 16 vCPUs (AMD EPYC).", "Our DFT code, r²SCAN single point with band energies (30 atoms, 72 k-points, bands at 4 k-points): 16 s on 4 vCPUs (AMD EPYC).", "Our DFT code, r²SCAN DFPT Γ-point phonons, permittivity and Born charges with their ground state (30 atoms, 36 k-points, further k-points of its own for the field's response): 64 s on 16 vCPUs (AMD EPYC).", "pydefect, finite-size charge corrections, 14 runs: 2 to 5 s each on 4 vCPUs, summing to 34 s.", "Its runs, timed or not, include those on the perfect crystal, and any on an element, but not those behind its hull of competing phases."]}}